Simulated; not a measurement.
{"formula": "Sc7Zr5", "space_group": "Cm", "property": "plasma frequency and Fermi velocity", "method": {"name": "r²SCAN", "program": "The DFT code and BoltzTraP2 26.3.1", "known_error": "In our tests on 28 metals, its plasma frequencies missed the measured ones by 13% in the median and were mostly too high, most of all in the magnets Fe and FeSn, at 1.7 and 2.6 times the measured."}, "notes": ["BoltzTraP2 interpolated the bands from 1528 irreducible k-points. The sums over the Fermi surface are at 300 K, without spin–orbit coupling. The plasma frequency is Drude's, unscreened. All electrons are taken to have one mean free path λ, which isn't calculated. Correlations that make electrons heavier are left out.", "These are the figures of the magnetic order that is given, and can change much with that order."], "caution": "The crystal's structure or ground state is in some doubt; see the notes after the results.", "values": {"plasma_frequency_eV": 2.07, "rms_fermi_velocity_1e5_m_per_s": 1.87, "resistivity_times_mean_free_path_1e-16_ohm_m2": 23.6, "lowest_plasma_frequency_eV": 1.62, "highest_plasma_frequency_eV": 2.43, "resistivity_times_mean_free_path_along_best_axis_1e-16_ohm_m2": 18.2, "resistivity_times_mean_free_path_along_worst_axis_1e-16_ohm_m2": 37.8, "spin_polarisation_of_current_percent": -6}, "structure": {"cell": {"a": 13.763, "b": 4.561, "c": 10.295, "beta": 116.65}, "sites": [["Sc", "2a", 0, 0, 0], ["Sc", "2a", 0.0744, 0, 0.7396], ["Sc", "2a", 0.16, 0, 0.4885], ["Sc", "2a", 0.3258, 0, 0.9981], ["Sc", "2a", 0.4117, 0, 0.7383], ["Sc", "2a", 0.74, 0, 0.7374], ["Sc", "2a", 0.9093, 0, 0.2457], ["Zr", "2a", 0.243, 0, 0.2435], ["Zr", "2a", 0.4888, 0, 0.4927], ["Zr", "2a", 0.5836, 0, 0.2447], ["Zr", "2a", 0.6627, 0, 0.0032], ["Zr", "2a", 0.8277, 0, 0.4873]], "relaxed_in": "r²SCAN", "starting_structure": "a calculated one from the Alexandria database"}, "ground_state": {"method": "r²SCAN", "program": "dft", "energy_above_hull_meV_per_atom": 69, "magnetic_order": "ferrimagnetic", "kind_of_order_is_decided_in_this_method": false}, "notes_on_the_results": {"notes": ["The plasma frequency is 2.43 eV along a, 2.08 along b and 1.62 normal to the ab plane, with a root mean square of 2.07.", "The resistivity times λ is 18.2 × 10⁻¹⁶ Ω m² along a, 21.9 along b and 37.8 normal to the ab plane, with a harmonic mean of 23.6.", "The mean plasma frequency is 1.42 eV for the majority spin and 1.51 eV for the minority spin, which add in squares. In these sums the two spins have 0.59 and 0.54 states per eV and atom, with root-mean-square velocities of 1.78 and 1.96 × 10⁵ m/s. With one relaxation time, the current's spin polarisation is 6%, in favour of the minority spin.", "The remaining notes are on the crystal's structure and ground state.", "Another structure of this formula, one from our own calculations in space group P1, lies 58 meV per atom below the crystal.", "The magnetic order is undecided, since the lowest states are too close to rank with confidence. DFT often gives a metal weak moments that the real one lacks, so this one's may not be real."]}, "run_times": {"this_property": ["r²SCAN single point with band energies, 9 runs (12 atoms, 300 k-points, spin-polarised): from 2.5 min (bands at 72 k-points) to 3.8 min (bands at 509 k-points) on 16 vCPUs (AMD EPYC), summing to 29 min.", "BoltzTraP2, band interpolation and Boltzmann transport, 4 runs (12 atoms, 29 bands): from 5 s (72 irreducible k-points) to 23 s (1,528 irreducible k-points) on 4 vCPUs (AMD EPYC), summing to 40 s.", "Together these used 7.7 vCPU-hours."]}}